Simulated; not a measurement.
{"formula": "PdGaO2", "space_group": "R-3m", "property": "orbital make-up of the electronic states", "method": {"name": "r²SCAN, with Löwdin's projections of the states", "program": "our DFT code", "known_error": "In our tests on 61 crystals, our DFT code and VASP agreed within 0.05 eV on a centre and 1 point on a share nine times in ten, but another choice of orbitals often changes a share by 10 to 60% of itself, and typically moves a centre by 0.1 eV, or by 0.3 for an early metal's d and 0.7 for a metal's p."}, "notes": ["Our DFT code projects the states on free atoms' orbitals, made orthogonal by Löwdin's method, and our own script averages over energy, so counts and shares are approximate.", "A shell's centre is the mean energy of the middle 80% of its filled states, over all its element's atoms, and its marks are the means around their 10% and 90% points. Its count includes its share of the bonds, so a formally empty shell has one too.", "What a shell has below the lowest energy that is counted, as in the 2s bands of N, O and F, is left out, so its count can be short.", "Energies are from the Fermi level, and states are counted down to −12 eV, or −17 for Ga 4s. A shell may have gaps between its marks, so its centre is a mean and needn't be a level. Weight in a distant band can pull a mark far out, and the centre too.", "Densities of states are of both spins, and are converged to about 5%, except beside narrow peaks and in dips. Those at the Fermi level are averaged over about 0.1 eV, so beside a steep edge they take in its tail.", "The rest of the states lies in shells that aren't named, such as most elements' outer s, or in no orbital, as between the atoms. Most metals' empty p shells aren't projected on, so their neighbours' counts and shares take in part of that weight."], "structure": {"cell": {"a": 2.928, "c": 18.221}, "sites": [["Pd", "3a", 0, 0, 0], ["Ga", "3b", 0, 0, 0.5], ["O", "6c", 0, 0, 0.111]], "relaxed_in": "r²SCAN", "starting_structure": "a calculated one from the Alexandria database"}, "values": {"filled_shells": {"Pd 4d": {"electrons_per_atom": 8.9, "centre_eV": -2.31, "lower_mark_eV": -4.7, "upper_mark_eV": -0.9}, "Ga 4s": {"electrons_per_atom": 0.5, "centre_eV": -7.7, "lower_mark_eV": -8.4, "upper_mark_eV": -4.0}, "Ga 4p": {"electrons_per_atom": 0.7, "centre_eV": -5.72, "lower_mark_eV": -7.5, "upper_mark_eV": -2.9}, "O 2p": {"electrons_per_atom": 4.9, "centre_eV": -4.91, "lower_mark_eV": -7.8, "upper_mark_eV": -2.4}}, "states_at_the_fermi_level_per_eV_per_atom": 0.11, "mean_states_per_eV_per_atom_in_ranges_from_the_fermi_level": {"−1.5 to 0 eV": 0.56, "−0.3 to 0 eV": 0.11, "0 to 0.3 eV": 0.13, "0 to 1.5 eV": 0.17}, "shares_at_the_fermi_level_percent": {"Pd 4d": 71, "O 2p": 11, "Ga 4p": 1, "the rest": 17}, "states_at_the_fermi_level_per_eV_per_atom_of_its_element": {"Pd 4d": 0.33, "Ga 4s": 0.001, "Ga 4p": 0.002, "O 2p": 0.026}}, "ground_state": {"method": "r²SCAN", "program": "our DFT code", "energy_above_hull_meV_per_atom": 21, "magnetic_order": "none"}, "notes_on_the_results": {"notes": ["Within 1.5 eV of the Fermi level the density of states, per eV and atom and averaged over about 0.1 eV, is highest (1.10) at −1.00 eV. It stays above half of that from −2.58 to −0.78 eV, which reaches beyond those 1.5 eV. Unaveraged, it is under 0.002, as in a gap or a very light band, from about +1.11 to +1.61 eV."]}, "run_times": {"this_property": ["Our DFT code, r²SCAN single point with density of states (4 atoms, 14×14×14 k-mesh, 26×26×26 k-mesh for the density of states): 13 s on 16 vCPUs (AMD EPYC)."]}}